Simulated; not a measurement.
{"formula": "CoF2", "space_group": "P4_2/mnm", "property": "phonon spectrum", "method": {"name": "harmonic phonons by finite displacements in r²SCAN+U", "program": "The DFT code for the forces and phonopy 4.13 for the interpolation, with our own scripts for the force constants and sums", "known_error": "In our tests of r²SCAN on magnetic insulators, mostly with a U, the highest optical frequency at Γ, without any longitudinal shift, was typically 1% from the measured one and at worst 35% (17 crystals), and the entropy, which lacks the spins' part, up to 22% too low (4)."}, "notes": ["The force constants are from frozen waves at 7 distinct wavevectors, on a superlattice that is at least 11 Å across.", "The LO–TO splitting is from Born charges and ε∞ found by perturbation theory with PBEsol+U, on the crystal as relaxed in PBEsol+U, with a U of 3.32 eV on Co, so the longitudinal modes and the highest frequency are less sure than the rest.", "The optical frequencies at Γ are without the shift of the longitudinal modes.", "The sums over the modes are given whether or not the crystal survives to each temperature, and leave out anharmonicity, thermal expansion and the spins' part.", "An instability between the calculated wavevectors could be missed, as could a weak one to a uniform strain.", "The Debye temperature is that of a Debye spectrum with the same mean frequency, and can lie far from the usual one, which rests on the sound waves.", "The dispersion's lines are in the reciprocal axes of the conventional cell, and run from Γ up to the wave that doubles the primitive cell. A point with * is interpolated, which is least sure for the lowest branches, and can make a real mode imaginary. At ζ = 0 the longitudinal modes have their shift for that direction.", "The remaining notes are on the crystal's structure and ground state.", "In our tests on five chlorides and bromides, the gap in r²SCAN with a U was up to 1.5 eV too narrow. We have tested no fluoride, whose gap may be several eV too narrow.", "r²SCAN+U can choose the wrong magnetic order, or give one to a crystal that really has none."], "structure": {"cell": {"a": 4.69, "c": 3.189}, "sites": [["Co", "2a", 0, 0, 0], ["F", "4f", 0.3043, 0.3043, 0]], "relaxed_in": "r²SCAN+U (U = 2.3 eV on Co)", "starting_structure": "a measured one from the Crystallography Open Database"}, "values": {"has_imaginary_modes": false, "highest_frequency_cm-1": 528, "optical_frequencies_at_gamma_cm-1": [56, 161, 180, 180, 223, 269, 269, 273, 273, 363, 383, 386, 411, 411, 516], "highest_longitudinal_frequency_at_gamma_cm-1": 523, "frequencies_at_zone_boundary_cm-1": {"M": [66, 66, 117, 117, 123, 123, 178, 178, 270, 270, 315, 315, 373, 373, 410, 410, 487, 487], "A": [92, 92, 155, 155, 192, 192, 192, 192, 274, 274, 349, 349, 353, 353, 383, 383, 478, 478], "X": [101, 101, 111, 111, 156, 156, 189, 189, 261, 261, 283, 283, 368, 368, 393, 393, 524, 524], "R": [127, 127, 161, 161, 167, 167, 176, 176, 304, 304, 308, 308, 361, 361, 429, 429, 462, 462], "Z": [134, 134, 167, 167, 179, 179, 181, 181, 281, 281, 342, 342, 374, 374, 383, 383, 475, 475]}, "dispersion_cm-1": {"(ζ, 0, 0)": {"ζ = 0": [0, 0, 0, 56, 161, 180, 216, 223, 269, 269, 273, 276, 363, 383, 386, 411, 516, 523], "ζ = 1/8*": [25, 39, 46, 64, 156, 180, 215, 216, 270, 272, 272, 274, 363, 384, 384, 408, 517, 523], "ζ = 1/4*": [51, 75, 82, 89, 142, 178, 201, 213, 264, 273, 273, 278, 365, 378, 387, 403, 521, 523], "ζ = 3/8*": [76, 101, 103, 123, 126, 179, 180, 204, 258, 268, 279, 283, 366, 372, 390, 397, 523, 524], "ζ = 1/2": [101, 101, 111, 111, 156, 156, 189, 189, 261, 261, 283, 283, 368, 368, 393, 393, 524, 524]}, "(ζ, ζ, 0)": {"ζ = 0": [0, 0, 0, 56, 161, 180, 216, 223, 269, 269, 273, 276, 363, 383, 386, 411, 516, 523], "ζ = 1/8*": [14, 36, 71, 82, 152, 177, 212, 213, 264, 269, 275, 282, 364, 382, 386, 411, 509, 528], "ζ = 1/4*": [32, 72, 96, 134, 142, 163, 180, 194, 265, 270, 282, 298, 367, 376, 392, 410, 499, 524], "ζ = 3/8*": [54, 103, 110, 116, 122, 138, 174, 183, 270, 276, 296, 310, 371, 373, 401, 410, 490, 504], "ζ = 1/2": [66, 66, 117, 117, 123, 123, 178, 178, 270, 270, 315, 315, 373, 373, 410, 410, 487, 487]}, "(0, 0, ζ)": {"ζ = 0": [0, 0, 0, 56, 161, 180, 180, 223, 269, 269, 273, 273, 383, 386, 411, 411, 501, 516], "ζ = 1/8*": [40, 40, 77, 88, 173, 173, 182, 222, 263, 263, 282, 282, 385, 386, 407, 407, 498, 512], "ζ = 1/4*": [80, 80, 115, 160, 160, 169, 216, 229, 242, 242, 307, 307, 382, 389, 399, 399, 488, 500], "ζ = 3/8*": [118, 118, 151, 152, 152, 203, 211, 211, 237, 275, 331, 331, 372, 388, 389, 389, 476, 486], "ζ = 1/2": [134, 134, 167, 167, 179, 179, 181, 181, 281, 281, 342, 342, 374, 374, 383, 383, 475, 475]}}, "density_of_states": {"bin_width_cm-1": 40, "percent_of_modes": [0, 2, 9, 14, 14, 5, 9, 9, 10, 7, 8, 4, 7, 1]}, "mean_frequency_cm-1": 270, "mean_frequency_by_element_cm-1": {"Co": 221, "F": 294}, "debye_temperature_of_the_mean_frequency_K": 518, "widest_gap_cm-1": 0, "zero_point_energy_meV_per_atom": 50.2, "vibrational_free_energy_meV_per_atom": {"50 K": 50, "100 K": 48, "200 K": 37, "298 K": 17, "600 K": -84, "1000 K": -276}, "vibrational_entropy_J_per_K_mol_atoms": {"50 K": 1.4, "100 K": 5.9, "200 K": 15.7, "298 K": 23.6, "600 K": 39.6, "1000 K": 52.0}, "isochoric_heat_capacity_J_per_K_mol_atoms": {"50 K": 3.5, "100 K": 10.0, "200 K": 18.1, "298 K": 21.3, "600 K": 23.9, "1000 K": 24.6}, "isochoric_specific_heat_at_298_K_J_per_g_K": 0.658, "mean_on_site_force_constant_N_per_m": {"Co": 210, "F": 116}, "rms_displacement_along_one_axis_at_298_K_Å": {"Co": 0.082, "F": 0.109}, "rms_displacement_along_one_axis_at_0_K_Å": {"Co": 0.041, "F": 0.063}, "rms_displacement_by_axis_at_298_K_Å": {"Co": {"c": 0.071, "perpendicular to c": 0.087}, "F": {"c": 0.089, "perpendicular to c": 0.117}}}, "measured": ["The measured heat capacity is 22.93 J/(K·mol of atoms), at 298 K, from a thermochemical table (quoted by the CRC Handbook of Chemistry and Physics, 2000).", "The measured standard entropy is 27.33 J/(K·mol of atoms), at 298 K, from a thermochemical table (quoted by the CRC Handbook of Chemistry and Physics, 2000).", "A measured heat capacity is at constant pressure, and so tends to lie above one at constant volume. It also includes any share of the spins and of the conduction electrons.", "A measured entropy includes any share of the spins and of the conduction electrons, and what expansion adds, which a value at a fixed volume leaves out.", "Measured: Debye temperature 422.5 K (rutile, 298 K, from elastic constants, from Hill average sound velocities at room temperature, ultrasonic pulse).", "Measured: Debye temperature 428.1 K (rutile, 298 K, from elastic constants, from Hill average sound velocities at room temperature, resonance).", "Measured: heat capacity 68.9 J/(mol K), or 23 J/(K·mol of atoms) (298 K).", "Measured: heat capacity 68.79 J/(mol K) (298.15 K, evaluated compilation).", "Measured: heat capacity 68.8 J/(mol K) (single crystal, 298 K).", "Measured: standard entropy 81.99 J/(mol K), or 27.33 J/(K·mol of atoms) (298.15 K, evaluated compilation).", "Measured: standard entropy 19.59 cal/(mol K) (rutile, 298 K).", "Measured: standard entropy 82 J/(mol K) (tetragonal, 298 K)."], "ground_state": {"method": "r²SCAN+U", "program": "dft", "energy_above_hull_meV_per_atom": 0, "magnetic_order": "antiferromagnetic"}, "notes_on_the_results": {"notes": ["The zone's boundary is listed only where a wave doubles the cell. The softest mode there has 75% of its kinetic energy on Co and 25% on F, and moves the atoms mostly perpendicular to c. Co moves furthest.", "The spectrum has no gap wider than 6 cm⁻¹.", "The forces are those of its calculated antiferromagnetic order at 0 K."]}, "run_times": {"this_property": ["r²SCAN+U single point, 17 runs (spin-polarised): from 8 s (6 atoms, 128 k-points) to 65 s (12 atoms, 4×4×4 k-mesh) on 4 vCPUs (AMD EPYC), summing to 13 min.", "r²SCAN+U single point, 6 runs (24 atoms, 32 k-points, spin-polarised): 42 to 65 s each on 16 vCPUs (AMD EPYC), summing to 4.7 min.", "PBEsol+U single point, 5 runs (6 atoms, spin-polarised): from 3 s (72 k-points, light settings) to 10 s (512 k-points) on 4 vCPUs, summing to 27 s.", "PBEsol+U search for the lowest filling of the orbitals, 2 runs (6 atoms, 45 k-points, spin-polarised, light settings): 2 to 9 s each on 4 vCPUs.", "PBEsol+U relaxation (6 atoms, 175 k-points, spin-polarised, 5 steps): 9 s on 4 vCPUs (AMD EPYC).", "PBEsol+U single point with band energies, 2 runs (6 atoms, 512 k-points, spin-polarised): 8 s (bands at 55 k-points) and 14 s (bands at 166 k-points) on 4 vCPUs (AMD EPYC).", "PBEsol+U DFPT permittivity and Born charges with their ground state (6 atoms, 175 k-points, spin-polarised): 69 s on 4 vCPUs (AMD EPYC).", "phonopy, phonon spectrum and thermal properties from given force constants (6 atoms): 2 s on 4 vCPUs (Intel Xeon).", "phonopy, phonon density of states from given force constants (6 atoms): 2 s on 4 vCPUs (AMD EPYC).", "phonopy, phonon dispersion from given force constants (6 atoms): 2 s on 4 vCPUs (AMD EPYC).", "Together these used 2.3 vCPU-hours."]}}